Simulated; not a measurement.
{"formula": "CaTi11O20", "space_group": "P-1", "property": "relaxed structure and formation energy", "method": {"name": "r²SCAN+U (U = 1.4 eV on Ti)", "program": "dft", "known_error": "On oxides and halides with a U in our tests, it missed measured formation enthalpies by 0.03 eV per atom and volumes by 1% on average. Its competing phases and elements may have used any of our builds. Put on one zero, their energies agreed within 0.13 meV per atom in nine of ten, but about one magnetic run in fifty ended in another state."}, "notes": ["A learned potential took the relaxation's first steps, and DFT finished it. No distortion of lower symmetry was looked for, except any that an order of spins or orbitals brings, so the crystal may be unstable against one.", "The hull is built from a list of measured and predicted phases of these elements, in the same method. Most of those were relaxed by a learned potential and then loosely by DFT, which in a few left the potential's cell as it was.", "The energies of the metals with a U, and of O₂, F₂ and Cl₂, each have a shift that is fitted to measured formation enthalpies.", "A label such as Ti1 counts that element's sites, in the structure's order.", "The formation energy is relative to fcc Ca, Ti's fitted energy and O₂'s fitted energy.", "Our list of phases has no other structure of this formula, so none was compared.", "In our tests on six oxides and oxyhalides of Ti or V with one d electron, the gap in r²SCAN with a U was 0.1 to 0.7 eV too narrow in three, but about 0.8 too wide in the three whose measured gaps are only 0.1 to 0.2 eV.", "r²SCAN+U can choose the wrong magnetic order, or give one to a crystal that really has none.", "A U can give moments to a compound with one d electron that really has none, as it does the metal SrVO₃, and VO₂, whose ions really pair."], "caution": "Some of these results are doubtful; see the notes after them.", "values": {"formation_energy_eV_per_atom": -3.246, "energy_above_hull_meV_per_atom": 19, "band_gap_eV": 0.57, "density_g_per_cm3": 4.13, "volume_Å3_per_atom": 11.14, "magnetic_order": "antiferromagnetic", "kind_of_order_is_decided_in_this_method": false, "net_moment_μB_per_formula_unit": 0.0, "dimensions_of_bonding": 3, "is_polar": false, "nearest_neighbours_Å": {"Ti–O": 1.84, "Ca–O": 2.3}, "neighbours": {"Ca": "8 O (3 at 2.30 to 2.40, 2 at 2.72 to 2.75 and 3 at 3.10 to 3.14 Å) [1 more O at 3.28 Å]", "Ti1, Ti5, Ti8, Ti10 and Ti11": "6 O at 1.84 to 2.15 Å [TiO₆ octahedron, uneven bonds, angles 77 to 108°]", "Ti2, Ti3, Ti6, Ti7 and Ti9": "6 O at 1.90 to 2.13 Å [TiO₆ octahedron, uneven bonds, angles 78 to 103°]", "Ti4": "6 O at 1.95 to 2.07 Å [TiO₆ octahedron, angles 83 to 99°]", "O1, O5, O7, O17 and O19": "4 Ti at 1.95 to 2.15 Å", "O2, O6 and O20": "3 Ti at 1.94 to 2.11 Å and 1 Ca at 2.30 to 2.40 Å", "O3, O9, O11, O13, O15, O16 and O18": "3 Ti at 1.84 to 2.07 Å", "O4": "4 Ti at 2.05 to 2.12 Å and 1 Ca at 3.11 Å", "O8 and O12": "3 Ti at 1.91 to 2.11 Å and 1 Ca at 2.72 to 2.75 Å", "O10 and O14": "3 Ti at 1.85 to 2.10 Å and 1 Ca at 3.10 to 3.14 Å"}, "shortest_distances_of_other_pairs_Å": {"Ti–Ti": 2.8, "Ca–Ti": 3.48}, "lowest_mixture_of_other_formulas": [{"formula": "Ti3O5", "space_group": "Cmc2_1", "share_of_atoms": 0.75, "formation_energy_eV_per_atom": -3.22, "structure_is_from": "our own calculations"}, {"formula": "CaTi2O5", "space_group": "Pbam", "share_of_atoms": 0.25, "formation_energy_eV_per_atom": -3.401, "structure_is_by_analogy": true}], "energy_above_that_mixture_meV_per_atom": 19}, "structure": {"cell": {"a": 7.204, "b": 7.735, "c": 13.234, "alpha": 90.58, "beta": 92.98, "gamma": 104.35}, "sites": [["Ca", "2i", 0.0729, 0.1514, 0.2334], ["Ti", "2i", 0.1376, 0.3613, 0.714], ["Ti", "2i", 0.1733, 0.5691, 0.0736], ["Ti", "2i", 0.1752, 0.4209, 0.4843], ["Ti", "2i", 0.1845, 0.284, 0.9182], ["Ti", "2i", 0.1911, 0.06, 0.5703], ["Ti", "2i", 0.1851, 0.9229, 0.9991], ["Ti", "2i", 0.2013, 0.8063, 0.4199], ["Ti", "2i", 0.4594, 0.5654, 0.2907], ["Ti", "2i", 0.4825, 0.7754, 0.6305], ["Ti", "2i", 0.4863, 0.7045, 0.8753], ["Ti", "2i", 0.4875, 0.067, 0.7952], ["O", "2i", 0.0058, 0.8371, 0.5254], ["O", "2i", 0.0037, 0.1171, 0.6717], ["O", "2i", 0.0047, 0.3938, 0.8261], ["O", "2i", -0.0032, 0.6791, 0.9729], ["O", "2i", 0.0005, 0.5537, 0.398], ["O", "2i", 0.0228, 0.0418, 0.9033], ["O", "2i", 0.3164, 0.3228, 0.6], ["O", "2i", 0.3138, 0.3785, 0.3684], ["O", "2i", 0.324, 0.6741, 0.5146], ["O", "2i", 0.319, 0.955, 0.6677], ["O", "2i", 0.3252, 0.5342, 0.9538], ["O", "2i", 0.3349, 0.4463, 0.1695], ["O", "2i", 0.3401, 0.8253, 0.0988], ["O", "2i", 0.3334, 0.8817, 0.8742], ["O", "2i", 0.3339, 0.1814, 0.0262], ["O", "2i", 0.333, 0.0526, 0.4523], ["O", "2i", 0.3393, 0.2584, 0.7968], ["O", "2i", 0.358, 0.7615, 0.3041], ["O", "2i", 0.3485, 0.584, 0.7353], ["O", "2i", 0.3807, 0.1167, 0.2344]], "relaxed_in": "r²SCAN+U (U = 1.4 eV on Ti)", "before_relaxation": {"source": "a guess, made by putting other elements into another crystal's structure, and relaxing or resizing it with learned potentials", "space_group": "P-1", "cell": {"a": 7.139, "b": 7.634, "c": 13.128, "alpha": 90.1, "beta": 92.92, "gamma": 104.15}, "sites": [["Ca", "2i", 0.0706, 0.1649, 0.2313], ["Ti", "2i", 0.1475, 0.3632, 0.7154], ["Ti", "2i", 0.1606, 0.5667, 0.0719], ["Ti", "2i", 0.175, 0.4227, 0.4842], ["Ti", "2i", 0.1778, 0.2929, 0.9162], ["Ti", "2i", 0.1874, 0.0594, 0.5692], ["Ti", "2i", 0.1882, 0.926, 0.9948], ["Ti", "2i", 0.1947, 0.8013, 0.4181], ["Ti", "2i", 0.4681, 0.567, 0.2868], ["Ti", "2i", 0.4874, 0.7847, 0.6321], ["Ti", "2i", 0.4908, 0.707, 0.8744], ["Ti", "2i", 0.4985, 0.0776, 0.7928], ["O", "2i", 0.0007, 0.8277, 0.5289], ["O", "2i", 0.0015, 0.1162, 0.6703], ["O", "2i", 0.0022, 0.4053, 0.8248], ["O", "2i", 0.0022, 0.6836, 0.9679], ["O", "2i", 0.0114, 0.5484, 0.3989], ["O", "2i", 0.017, 0.0447, 0.9052], ["O", "2i", 0.3175, 0.328, 0.5952], ["O", "2i", 0.3198, 0.3728, 0.3739], ["O", "2i", 0.3222, 0.6701, 0.52], ["O", "2i", 0.3245, 0.9539, 0.6668], ["O", "2i", 0.327, 0.5341, 0.9529], ["O", "2i", 0.3275, 0.4431, 0.1669], ["O", "2i", 0.3277, 0.8216, 0.097], ["O", "2i", 0.3296, 0.8875, 0.8773], ["O", "2i", 0.331, 0.1748, 0.0234], ["O", "2i", 0.3369, 0.0499, 0.4501], ["O", "2i", 0.3396, 0.2588, 0.7994], ["O", "2i", 0.348, 0.7655, 0.3078], ["O", "2i", 0.3497, 0.5981, 0.7318], ["O", "2i", 0.3762, 0.1172, 0.2341]]}}, "notes_on_the_results": {"notes": ["Through its 8 O, Ca shares a face with 1 Ti, edges with 6 Ti, and corners with 10 Ti. Through its 6 O, each Ti shares faces with 0 to 1 Ca and 0 to 1 Ti, edges with 0 to 1 Ca and 3 to 5 Ti, and corners with 0 to 2 Ca and 4 to 7 Ti (Ti–O–Ti 120 to 171°).", "The Ti₃O₅ in the mixture lies 24 meV per atom below a measured form, which is in space group C2/m (COD 2310725).", "The relaxed crystal is itself among the listed phases, one built by analogy with a form of SrTi₁₁O₂₀.", "The magnetic order is undecided, since the lowest states are too close to rank with confidence.", "Occupations of the d shells' natural orbitals, out of 1 for each spin, with U = 1.4 eV on Ti: Ti1, majority 0.38, 0.28, 0.26, 0.19, 0.17 and minority 0.27, 0.26, 0.18, 0.14 × 2; Ti2, majority 0.88, 0.25, 0.20, 0.13, 0.12 and minority 0.22, 0.20, 0.11, 0.10, 0.08; Ti3, majority 0.91, 0.25, 0.20, 0.13, 0.11 and minority 0.22, 0.20, 0.11, 0.10, 0.08; Ti4, majority 0.70, 0.27, 0.23, 0.15, 0.13 and minority 0.25, 0.22, 0.13, 0.12, 0.10. Other sites are left out.", "The electrons with a U may settle in several states, and this is the lowest that a search found in this cell.", "Whether the band gap is direct is left open, since the calculated cell, of 128 atoms, is nearly 4 copies of a smaller one, whose bands it folds together."]}, "run_times": {"relaxation_and_ground_state": ["The learned potential PET-MAD, first guess at the structure, which DFT may not use (64 atoms): 16 s on 4 vCPUs (AMD EPYC).", "r²SCAN+U single point, 60 runs: from 30 s (128 atoms, 4 k-points, spin-polarised, light settings) to 6.1 min (128 atoms, 36 k-points, spin-polarised) on 16 vCPUs, summing to 2.2 h.", "r²SCAN+U search for the lowest filling of the orbitals, 2 runs (spin-polarised, light settings): 89 s (128 atoms, 2 k-points) and 8.6 min (64 atoms, 4 k-points) on 16 vCPUs (AMD EPYC).", "r²SCAN+U relaxation, 11 runs: from 75 s (64 atoms, 64 k-points, 2 steps) to 26 min (64 atoms, 64 k-points, spin-polarised, 43 steps) on 16 vCPUs (AMD EPYC), summing to 1.9 h.", "r²SCAN+U single point, 5 runs (spin-polarised, light settings): from 4.2 min (64 atoms, 32 k-points) to 15 min (128 atoms, 16 k-points) on 16 vCPUs (AMD EPYC), summing to 35 min.", "r²SCAN+U single point with band energies, 2 runs (128 atoms, 36 k-points, spin-polarised): 8.2 min (bands at 45 k-points) and 11 min (bands at 80 k-points) on 16 vCPUs (AMD EPYC).", "Together these used 83 vCPU-hours."]}}